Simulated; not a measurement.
{"formula": "EuGdAuTe3", "space_group": "P2_1/m", "property": "a calculation that gave no result", "of": {"calculation": "a Mössbauer calculation", "settings": {"element": "Eu"}}, "method": {"name": "a Mössbauer calculation, for the crystal as relaxed in r²SCAN+rVV10", "program": "dft"}, "notes": ["The remaining notes are on the crystal's structure and ground state.", "r²SCAN can make the volume of a compound of divalent Eu 5% too small."], "caution": "The crystal's structure or ground state is in some doubt; see the notes after the results.", "structure": {"cell": {"a": 8.476, "b": 4.328, "c": 10.177, "beta": 103.41}, "sites": [["Eu", "2e", 0.2086, 0.25, 0.2782], ["Gd", "2e", 0.6827, 0.25, 0.1699], ["Au", "2e", 0.0905, 0.25, 0.5872], ["Te", "2e", 0.0689, 0.25, 0.8557], ["Te", "2e", 0.5818, 0.25, 0.852], ["Te", "2e", 0.7195, 0.25, 0.4748]], "relaxed_in": "r²SCAN+rVV10", "starting_structure": "a calculated one from the Open Quantum Materials Database"}, "ground_state": {"method": "r²SCAN+rVV10", "program": "dft", "energy_above_hull_meV_per_atom": 5, "magnetic_order": "ferromagnetic", "kind_of_order_is_decided_in_this_method": false}, "notes_on_the_results": {"notes": ["The electrons settled in another state when they were calculated again.", "The remaining notes are on the crystal's structure and ground state.", "The magnetic order is undecided, since the lowest states are too close to rank with confidence.", "r²SCAN puts europium's filled 4f states too high, which often closes a gap, and then makes its magnetic order unreliable. In that functional the crystal's electrons nearly fill whole bands, so the real one may well be a semiconductor.", "r²SCAN+rVV10 can choose the wrong magnetic order in a metal."]}, "run_times": {"this_calculation": ["r²SCAN+rVV10 single point with electric field gradients, with its SCF unconverged, 2 runs (12 atoms, 540 k-points, spin-polarised): 24 to 27 min each on 16 vCPUs (Intel Xeon).", "r²SCAN+rVV10 single point with electric field gradients, 4 runs (12 atoms, spin-polarised): from 16 min to 38 min (both of those: 240 k-points) on 32 vCPUs (Intel Xeon), summing to 99 min.", "Together these used 67 vCPU-hours."]}}